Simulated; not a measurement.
{"formula": "RbSb2Te4", "space_group": "P-1", "property": "relaxed structure and formation energy", "method": {"name": "r²SCAN+rVV10", "program": "dft"}, "notes": ["A learned potential took the relaxation's first steps, and DFT finished it. No distortion of lower symmetry was looked for, except any that an order of spins or orbitals brings, so the crystal may be unstable against one.", "The values with spin–orbit coupling rest on a further run, with no atom moved. All the others leave it out.", "The hull is built from a list of measured and predicted phases of these elements, in the same method. Most of those were relaxed by a learned potential and then loosely by DFT, which in a few left the potential's cell as it was.", "A label such as Sb1 counts that element's sites, in the structure's order.", "The formation energy is relative to bcc Rb, rhombohedral Sb and trigonal Te.", "Our list of phases has no other structure of this formula, so none was compared.", "Without spin–orbit coupling, a narrow gap in r²SCAN+rVV10 of a compound of Sb, Te, Hg or Tl can be too wide as well as too narrow."], "structure": {"cell": {"a": 6.89, "b": 7.511, "c": 10.242, "alpha": 80.34, "beta": 84.56, "gamma": 73.98}, "sites": [["Rb", "2i", 0.1685, 0.1902, 0.0561], ["Sb", "2i", 0.1579, 0.194, 0.5315], ["Sb", "2i", 0.4524, 0.6041, 0.6582], ["Te", "2i", 0.0882, 0.4959, 0.709], ["Te", "2i", 0.2226, 0.8597, 0.3773], ["Te", "2i", 0.3386, 0.9409, 0.7662], ["Te", "2i", 0.3871, 0.6137, 0.092]], "relaxed_in": "r²SCAN+rVV10", "before_relaxation": {"source": "a guess, made by putting other elements into another crystal's structure, and relaxing or resizing it with learned potentials", "space_group": "P-1", "cell": {"a": 7.134, "b": 7.487, "c": 10.358, "alpha": 80.4, "beta": 85.91, "gamma": 75.55}, "sites": [["Rb", "2i", 0.1768, 0.1859, 0.0603], ["Sb", "2i", 0.1513, 0.1932, 0.5381], ["Sb", "2i", 0.4371, 0.6022, 0.664], ["Te", "2i", 0.0845, 0.493, 0.715], ["Te", "2i", 0.2184, 0.8569, 0.3803], ["Te", "2i", 0.3333, 0.9416, 0.7664], ["Te", "2i", 0.3923, 0.6086, 0.092]]}}, "values": {"formation_energy_eV_per_atom": -0.4, "energy_above_hull_meV_per_atom": 0, "cohesive_energy_eV_per_atom": 2.75, "band_gap_eV": 0.76, "gap_is_direct": false, "least_direct_gap_eV": 1.12, "density_g_per_cm3": 5.56, "volume_Å3_per_atom": 35.83, "magnetic_order": "none", "formation_energy_with_spin_orbit_eV_per_atom": -0.394, "band_gap_with_spin_orbit_eV": 0.72, "least_direct_gap_with_spin_orbit_eV": 1.02, "dimensions_of_bonding": 3, "is_polar": false, "nearest_neighbours_Å": {"Sb–Te": 2.81, "Te–Te": 2.82, "Rb–Te": 3.64}, "neighbours": {"Rb": "10 Te at 3.64 to 4.14 Å", "Sb1": "5 Te at 2.81 to 3.32 Å [SbTe₅ square pyramid]", "Sb2": "5 Te (3 at 2.81 to 2.93 and 2 at 3.43 to 3.64 Å) [1 more Te at 4.30 Å]", "Te1": "3 Sb (1 at 2.82, 1 at 3.05 and 1 at 3.32 Å) and 2 Rb at 3.64 and 3.89 Å", "Te2": "4 Sb at 2.81 to 3.64 Å and 1 Rb at 3.76 Å", "Te3": "2 Sb at 2.81 and 2.95 Å (98° apart) and 3 Rb (1 at 3.70, 1 at 3.81 and 1 at 4.07 Å)", "Te4": "1 Te at 2.82 Å, 1 Sb at 2.93 Å (Te–Te–Sb 101°) and 4 Rb at 3.83 to 4.14 Å"}, "shortest_distances_of_other_pairs_Å": {"Sb–Sb": 3.68}, "lowest_mixture_of_other_formulas": [{"formula": "RbSb3Te5", "space_group": "Pnma", "share_of_atoms": 0.643, "formation_energy_eV_per_atom": -0.342, "structure_is_by_analogy": true}, {"formula": "Rb2Te3", "space_group": "Pnma", "share_of_atoms": 0.179, "formation_energy_eV_per_atom": -0.872, "structure_is_from": "the Materials Project"}, {"formula": "Sb2Te3", "space_group": "R-3m", "share_of_atoms": 0.179, "formation_energy_eV_per_atom": -0.128, "structure_is_from": "the Materials Project"}], "energy_above_that_mixture_meV_per_atom": -2}, "notes_on_the_results": {"notes": ["Through its 5 Te, Sb1 shares edges with 4 Sb, and corners with 3 Sb (Sb–Te–Sb 101 to 144°). Through its 5 Te, Sb2 shares edges with 3 Sb, and corners with 3 Sb (Sb–Te–Sb 101 to 144°). That count leaves out Rb.", "No moments survive from a start with parallel spins.", "The band gap is indirect, from a point near k = (−0.01, 0.02, 0.27) to a point near k = (0.47, 0.39, 0.58). The least direct gap lies at a point near k = (−0.06, 0.16, 0.36). Here k is in the reciprocal axes of the conventional cell."], "on_the_method": {"known_error": "On compounds with a large volume per atom in our tests, it missed measured formation enthalpies by 0.06 eV per atom and volumes by 1.7% on average. Its competing phases and elements may have used any of our builds. Put on one zero, their energies agreed within 0.13 meV per atom in nine of ten, but about one magnetic run in fifty ended in another state."}}, "run_times": {"relaxation_and_ground_state": ["The learned potential PET-MAD, first guess at the structure, which DFT may not use (14 atoms): 16 s on 4 vCPUs (AMD EPYC).", "r²SCAN+rVV10 single point, 2 runs (14 atoms): 9 s (32 k-points) and 14 s (18 k-points, spin-polarised) on 16 vCPUs (Intel Xeon).", "r²SCAN+rVV10 relaxation, 3 runs (14 atoms): from 32 s (90 k-points, 2 steps) to 42 s (48 k-points, 8 steps) on 16 vCPUs (Intel Xeon), summing to 1.8 min.", "r²SCAN+rVV10 single point with band energies, 4 runs (14 atoms, 60 k-points): from 25 s (bands at 15 k-points) to 37 s (bands at 186 k-points) on 16 vCPUs (Intel Xeon), summing to 2.1 min.", "r²SCAN+rVV10+SOC single point with band energies (14 atoms, 32 k-points, bands at 17 k-points): 36 s on 16 vCPUs (Intel Xeon).", "Together these used 79 vCPU-minutes."]}}